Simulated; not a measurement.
{"formula": "Ni31Si12", "space_group": "P321", "property": "surface energy and work function", "of": {"face": "(1 0 -1 1)", "terminations": ["Ni, with NiSi at 0.10 Å beneath it as cut", "2 Ni, with NiSi at 0.48 Å beneath it as cut"]}, "method": {"name": "r²SCAN on a slab", "program": "dft", "known_error": "In our r²SCAN tests, work functions were 0.2 eV too low on average and up to 0.7 (37 faces of 16 crystals), and five elements' mean surface energies within 21% of measurement; compounds' are untested."}, "notes": ["The slab has no spin, so any moment that Ni would take up at the face is left out.", "The surface stress is rough: in our test on one face of a metal, it went from 0.8 to 1.9 N/m with the mesh and the thickness.", "The cut parts a slightly buckled plane of atoms, and a face that ends in the whole plane can have very different values.", "The cut breaks 36.1 Ni–Ni (2.43 to 2.78 Å) and 30.5 Ni–Si (2.22 to 2.84 Å) bonds per nm², for the two new faces together.", "The slab's two sides differ, so its energy and stress are their means, and any pair of numbers is in the order of the terminations.", "The slab is bare and stoichiometric. A learned potential (PET-OMat) chose its cut and starting positions, from which r²SCAN relaxed it, with its middle held. A reconstruction may have been missed, and no other thickness was tried."], "values": {"mean_surface_energy_J_per_m2": 2.33, "work_function_eV": [4.66, 4.64], "mean_tensile_surface_stress_averaged_over_directions_N_per_m": 2.3, "outer_atoms_move_out_from_slab_middle_A": [{"Ni": -0.07}, {"Ni": -0.15}]}, "structure": {"cell": {"a": 6.596, "c": 12.156}, "sites": [["Ni", "1a", 0, 0, 0], ["Ni", "2c", 0, 0, 0.4028], ["Ni", "2d", "1/3", "2/3", 0.0669], ["Ni", "2d", "1/3", "2/3", 0.573], ["Ni", "6g", 0.0335, 0.3577, 0.1949], ["Ni", "6g", 0.0364, 0.7022, 0.6979], ["Ni", "6g", 0.0604, 0.6921, 0.9036], ["Ni", "6g", 0.0792, 0.4127, 0.4047], ["Si", "2c", 0, 0, 0.207], ["Si", "2d", "1/3", "2/3", 0.2734], ["Si", "2d", "1/3", "2/3", 0.7748], ["Si", "3e", 0.3509, 0, 0], ["Si", "3f", 0.682, 0, 0.5]], "relaxed_in": "r²SCAN", "starting_structure": "a measured one from the Crystallography Open Database", "slab": {"atoms": 86, "thickness_A": 10.3, "surface_cell": {"a": 6.6, "b": 13.83, "gamma": 76.2}}}, "ground_state": {"method": "r²SCAN", "program": "dft", "energy_above_hull_meV_per_atom": 2, "magnetic_order": "none"}, "notes_on_the_results": {"notes": ["Another cut of this face gives 2.29 J/m², as the mean of its two sides."]}, "run_times": {"this_property": ["The learned potential PET-OMat, first guess at the structure, which DFT may not use (43 atoms): 10 s on 4 vCPUs (AMD EPYC).", "The learned potential PET-OMat, screening and relaxations of candidate slabs, 4 runs: from 57 s (at most 112 atoms, 1 face) to 4.1 min (at most 141 atoms, 2 faces) on 16 vCPUs, summing to 12 min.", "r²SCAN relaxation in a fixed cell, 5 runs (cell with vacuum): from 38 s (43 atoms, 36 k-points, 5 steps) to 4.3 min (86 atoms, 18 k-points, 5 steps) on 16 vCPUs (AMD EPYC), summing to 14 min.", "r²SCAN single point, 8 runs: from 44 s (43 atoms, 81 k-points, cell with vacuum) to 5.4 min (43 atoms, 540 k-points) on 16 vCPUs (AMD EPYC), summing to 27 min.", "Together these used 14 vCPU-hours.", "These runs were for 5 cuts of its faces together."]}}